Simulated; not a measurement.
{"formula": "Ti6AlSb", "space_group": "Amm2", "property": "Mössbauer parameters", "of": {"nucleus": "121Sb"}, "method": {"name": "r²SCAN", "program": "dft", "known_error": "In our tests its isomer shifts missed 16 measured ones by 0.5 mm/s on average, and its quadrupole couplings missed 83 measured ones of various elements, three of them Sb's, by 10% in the median."}, "notes": ["The parameters are for atoms at rest. Velocities are for the γ ray of 37.13 keV. The coupling is eQVzz, for the ground level's tabulated quadrupole moment Q of −543 mb (Stone, IAEA, INDC(NDS)-0833, 2021).", "The hyperfine field rests on the calculated magnetic order, leaves out its orbital and dipolar parts, and isn't given as a value. At Sb in Pd₂MnSb it was 15% too large (Phys. Rev. C 13, OSTI 7362589).", "The isomer shift is against InSb, from the density at the nucleus by a straight line that is fitted to the measured shifts of 16 sites. In our tests that line put InSb itself at +0.47 mm/s, and not at zero. How well it ranks similar crystals hasn't been tested.", "Spin–orbit coupling is left out, which can move the gradients at and beside Sb. In our tests it moved some heavy elements' by next to nothing, and Bi's in Bi₂Se₃ by over half.", "The gradients are those of the magnetic state, whose order, uneven filling of the orbitals or slight distortion can give a site a gradient or an asymmetry that the structure's symmetry forbids.", "The remaining notes are on the crystal's structure and ground state.", "r²SCAN can give a metal moments that are too large, or that the real one lacks, and can choose the wrong order."], "structure": {"cell": {"a": 4.663, "b": 6.086, "c": 9.743}, "sites": [["Ti", "2a", 0, 0, 0], ["Ti", "2b", 0.5, 0, 0.2835], ["Ti", "4d", 0, 0.2586, 0.2339], ["Ti", "4e", 0.5, 0.2334, 0.5468], ["Al", "2a", 0, 0, 0.4729], ["Sb", "2b", 0.5, 0, 0.808]], "relaxed_in": "r²SCAN", "starting_structure": "a calculated one from the Alexandria database"}, "values": {"sites": {"Sb": {"isomer_shift_mm_per_s": 2.83, "quadrupole_coupling_mm_per_s": -1.46, "Vzz_1e21_V_per_m2": 3.32, "asymmetry": 0.72, "Vzz_axis": "along b (towards a neighbouring Ti)", "contact_hyperfine_field_T": null}}}, "ground_state": {"method": "r²SCAN", "program": "dft", "energy_above_hull_meV_per_atom": 15, "magnetic_order": "antiferromagnetic"}, "notes_on_the_results": {"notes": ["At Sb the calculation gives a contact hyperfine field of size 2.7 T.", "By Löwdin's projections, Sb's valence shell holds 1.50 s and 3.88 p electrons, of which the p orbital along the axis of Vzz holds 1.28 electrons, and the two across it 1.30 each on average. These counts move charge from anions to cations, so they compare only between sites with like neighbours, and to about 0.03 electron. In our tests an imbalance of under 0.2 electron followed the gradient poorly. In a few test crystals an s electron was worth about −19 mm/s of shift, and a p electron +1."]}, "run_times": {"this_property": ["r²SCAN single point with electric field gradients, 2 runs (16 atoms, spin-polarised): 2.1 min (700 k-points) and 2.6 min (320 k-points) on 16 vCPUs (AMD EPYC).", "r²SCAN single point (16 atoms, 336 k-points, spin-polarised): 2.9 min on 16 vCPUs (AMD EPYC).", "Together these used 2.0 vCPU-hours."]}}